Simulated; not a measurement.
{"formula": "TiNb3C4", "space_group": "Cmmm", "property": "plasma frequency and Fermi velocity", "method": {"name": "r²SCAN", "program": "The DFT code and BoltzTraP2 26.3.1", "known_error": "In our tests on 28 metals, its plasma frequencies missed the measured ones by 13% in the median and were mostly too high, most of all in the magnets Fe and FeSn, at 1.7 and 2.6 times the measured."}, "notes": ["BoltzTraP2 interpolated the bands from 2533 irreducible k-points. The sums over the Fermi surface are at 300 K, without spin–orbit coupling. The plasma frequency is Drude's, unscreened. All electrons are taken to have one mean free path λ, which isn't calculated. Correlations that make electrons heavier are left out."], "structure": {"cell": {"a": 6.293, "b": 8.89, "c": 3.143}, "sites": [["Ti", "2a", 0, 0, 0], ["Nb", "2b", 0.5, 0, 0], ["Nb", "4f", 0.25, 0.25, 0.5], ["C", "4h", 0.2458, 0, 0.5], ["C", "4i", 0, 0.2477, 0]], "relaxed_in": "r²SCAN", "starting_structure": "a calculated one from the Alexandria database"}, "values": {"plasma_frequency_eV": 6.29, "rms_fermi_velocity_1e5_m_per_s": 7.06, "resistivity_times_mean_free_path_1e-16_ohm_m2": 9.13, "lowest_plasma_frequency_eV": 6.21, "highest_plasma_frequency_eV": 6.35, "resistivity_times_mean_free_path_along_best_axis_1e-16_ohm_m2": 8.95, "resistivity_times_mean_free_path_along_worst_axis_1e-16_ohm_m2": 9.25}, "ground_state": {"method": "r²SCAN", "program": "dft", "energy_above_hull_meV_per_atom": 1, "magnetic_order": "none"}, "notes_on_the_results": {"notes": ["The plasma frequency is 6.35 eV along b, 6.32 along c and 6.21 along a, with a root mean square of 6.29.", "The resistivity times λ is 8.95 × 10⁻¹⁶ Ω m² along b, 9.19 along c and 9.25 along a, with a harmonic mean of 9.13."]}, "run_times": {"this_property": ["r²SCAN single point with band energies (8 atoms, 540 k-points, bands at 152 k-points): 11 s on 4 vCPUs (AMD EPYC).", "r²SCAN single point with band energies, 7 runs (8 atoms, 540 k-points): from 4 s (bands at 320 k-points) to 11 s (bands at 1,266 k-points) on 16 vCPUs (AMD EPYC), summing to 58 s.", "BoltzTraP2, band interpolation and Boltzmann transport, 4 runs (8 atoms, 4 bands): from 7 s (152 irreducible k-points) to 35 s (2,533 irreducible k-points) on 4 vCPUs (AMD EPYC), summing to 59 s.", "Together these used 20 vCPU-minutes."]}}